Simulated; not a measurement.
{"formula": "Hf3NbC4", "space_group": "R-3m", "property": "plasma frequency and Fermi velocity", "method": {"name": "r²SCAN", "program": "The DFT code and BoltzTraP2 26.3.1", "known_error": "In our tests on 28 metals, its plasma frequencies missed the measured ones by 13% in the median and were mostly too high, most of all in the magnets Fe and FeSn, at 1.7 and 2.6 times the measured."}, "notes": ["BoltzTraP2 interpolated the bands from 198 irreducible k-points. The sums over the Fermi surface are at 300 K, without spin–orbit coupling. The plasma frequency is Drude's, unscreened. All electrons are taken to have one mean free path λ, which isn't calculated. Correlations that make electrons heavier are left out."], "values": {"plasma_frequency_eV": 4.24, "rms_fermi_velocity_1e5_m_per_s": 6.0, "resistivity_times_mean_free_path_1e-16_ohm_m2": 17.0, "lowest_plasma_frequency_eV": 3.89, "highest_plasma_frequency_eV": 4.4, "resistivity_times_mean_free_path_along_best_axis_1e-16_ohm_m2": 15.8, "resistivity_times_mean_free_path_along_worst_axis_1e-16_ohm_m2": 20.0}, "structure": {"cell": {"a": 3.251, "c": 31.869}, "sites": [["Hf", "3a", 0, 0, 0], ["Hf", "6c", 0, 0, 0.2491], ["Nb", "3b", 0, 0, 0.5], ["C", "6c", 0, 0, 0.1267], ["C", "6c", 0, 0, 0.3756]], "relaxed_in": "r²SCAN", "starting_structure": "a calculated one, made by putting other elements into a structure from the Materials Project or the Crystallography Open Database and relaxing it with the learned potential PET-OMat"}, "ground_state": {"method": "r²SCAN", "program": "dft", "energy_above_hull_meV_per_atom": 5, "magnetic_order": "none"}, "notes_on_the_results": {"notes": ["The plasma frequency is 4.40 eV in the ab plane and 3.89 along c, with a root mean square of 4.24.", "The resistivity times λ is 15.8 × 10⁻¹⁶ Ω m² in the ab plane and 20.0 along c, with a harmonic mean of 17.0."]}, "run_times": {"this_property": ["r²SCAN single point with band energies, 2 runs (8 atoms, 432 k-points): 12 s (bands at 88 k-points) and 17 s (bands at 198 k-points) on 4 vCPUs (AMD EPYC).", "r²SCAN single point with band energies (8 atoms, 432 k-points, bands at 320 k-points): 8 s on 16 vCPUs (AMD EPYC).", "BoltzTraP2, band interpolation and Boltzmann transport, 2 runs (8 atoms, 5 bands): 5 s (198 irreducible k-points) and 6 s (88 irreducible k-points) on 4 vCPUs (AMD EPYC).", "Together these used 4.8 vCPU-minutes."]}}